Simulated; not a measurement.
{"formula": "C15H15N3O5S", "space_group": "P-1", "property": "refractive index and optical absorption", "method": {"name": "r²SCAN+rVV10 by independent particles, moved to HSE06's gap, without excitons, local fields, phonons or spin–orbit coupling", "program": "dft", "known_error": "In our tests on three crystals of molecules or rare-gas atoms the refractive index was 6 to 9% too high, partly because their relaxed cells are denser than the measured ones."}, "notes": ["Local fields, which are strong in a molecule or a molecular ion, would lower the index most along its bonds, and can halve the birefringence, though they hardly changed a carbonate's.", "The onsets rest on HSE06's gap, which is too narrow in such crystals, and leave out excitons, which lower a real edge and so take back much of that error, or reverse it. In our two tests, that gap lay 0.3 and 0.4 eV above the measured edge of absorption.", "Coordinates of k are in the reciprocal axes of the conventional cell.", "The remaining notes are on the crystal's structure and ground state.", "In a crystal of molecules, the gap in r²SCAN+rVV10 was typically 35 to 45% narrower than by G₀W₀ in our tests."], "values": {"refractive_index_at_long_wavelengths": 1.76, "electronic_permittivity": 3.1, "refractive_index_at_589_nm": 1.8, "refractive_index_at_589_nm_by_polarisation": {"at 53° from a": 1.66, "at 28° from b": 1.76, "at 34° from c": 1.97}, "birefringence_at_long_wavelengths": 0.281, "birefringence_at_589_nm": 0.317, "abbe_number": 24, "onset_of_direct_absorption_at_1_per_μm_eV": 4.76, "onset_above_band_gap_eV": 0.04, "onset_of_direct_absorption_at_10_per_μm_eV": 4.76, "direct_absorption_at_589_nm_per_μm": 0, "efficiency_of_an_ideal_solar_cell_0.5_μm_thick_by_direct_absorption_percent": 0.0}, "structure": {"cell": {"a": 8.861, "b": 9.334, "c": 9.479, "alpha": 88.52, "beta": 75.21, "gamma": 74.55}, "sites": [["C", "2i", 0.0057, 0.3033, 0.0261], ["C", "2i", 0.095, 0.6633, 0.1814], ["C", "2i", 0.1873, 0.666, 0.397], ["C", "2i", 0.2626, 0.4954, 0.5492], ["C", "2i", 0.295, 0.6268, 0.5851], ["C", "2i", 0.2986, 0.3673, 0.6254], ["C", "2i", 0.2937, 0.9392, 0.9274], ["C", "2i", 0.3178, 0.0121, 0.7975], ["C", "2i", 0.3707, 0.6339, 0.6946], ["C", "2i", 0.3709, 0.3756, 0.7381], ["C", "2i", 0.3951, 0.0976, 0.2491], ["C", "2i", 0.4078, 0.5056, 0.771], ["C", "2i", 0.4186, 0.1759, 0.1214], ["C", "2i", 0.4254, 0.844, 0.9668], ["C", "2i", 0.4738, 0.9947, 0.7092], ["H", "2i", 0.0345, 0.2133, 0.0979], ["H", "2i", 0.11, 0.3453, 0.9782], ["H", "2i", 0.0941, 0.606, 0.9155], ["H", "2i", 0.1188, 0.8512, 0.2827], ["H", "2i", 0.1627, 0.4495, 0.3767], ["H", "2i", 0.1728, 0.9542, 0.9973], ["H", "2i", 0.2152, 0.0809, 0.7636], ["H", "2i", 0.2378, 0.8439, 0.4914], ["H", "2i", 0.2718, 0.2666, 0.5975], ["H", "2i", 0.3155, 0.2508, 0.0926], ["H", "2i", 0.3999, 0.7341, 0.7189], ["H", "2i", 0.4006, 0.2781, 0.8006], ["H", "2i", 0.4054, 0.7858, 0.0676], ["H", "2i", 0.4664, 0.5072, 0.8583], ["H", "2i", 0.4943, 0.052, 0.6083], ["O", "2i", 0.0403, 0.7605, 0.089], ["O", "2i", 0.1133, 0.5301, 0.1745], ["O", "2i", 0.1122, 0.2683, 0.3796], ["O", "2i", 0.1233, 0.0325, 0.2691], ["O", "2i", 0.2135, 0.0355, 0.4911], ["N", "2i", 0.1303, 0.7375, 0.2881], ["N", "2i", 0.1974, 0.5242, 0.43], ["N", "2i", 0.2451, 0.7312, 0.488], ["S", "2i", 0.1954, 0.1103, 0.3558]], "relaxed_in": "r²SCAN+rVV10", "starting_structure": "a measured one from the Crystallography Open Database"}, "ground_state": {"method": "r²SCAN+rVV10", "program": "dft", "energy_above_hull_meV_per_atom": 191, "magnetic_order": "none"}, "notes_on_the_results": {"notes": ["Every transition is moved up by 0.77 eV, which makes the least direct gap 4.76 eV, as in HSE06. The band gap in HSE06 is 4.72 eV, and without phonons nothing is absorbed between the two.", "The transition across r²SCAN+rVV10's least direct gap, at a point near k = (0.4, 0.15, 0.23), is weak: its Kane energy 2|p|²/m is 0.43 eV, as a mean over polarisations. The first transition at that point whose mean Kane energy is 1 eV or more lies 0.09 eV higher. But absorption is strong just above that gap, so the transition across the least direct gap doesn't describe the edge.", "Some polarisation reaches 1 per μm at 4.76 eV, and at 5.19 eV all of them do, a spread of 0.43 eV. The first polarisation lies at 29° from c and the last at 44° from a, 86° apart.", "Up to 12 eV, the mean ε₂, smoothed by 0.1 eV, has peaks of 3.6 at 5.0 eV, 6.6 at 6.0 eV and 0.80 at 8.0 eV."]}, "run_times": {"this_property": ["HSE06 single point with band energies (78 atoms, 12 k-points, bands at 7 k-points): 30 s on 32 vCPUs (AMD EPYC).", "r²SCAN+rVV10 single point with independent-particle optics (78 atoms, 36 k-points, 307 bands, k·p interpolation between the k-points): 50 s on 16 vCPUs (AMD EPYC).", "r²SCAN+rVV10 single point with independent-particle optics (78 atoms, 36 k-points, 1 k-point for the optics, 115 empty bands): 79 s on 16 vCPUs (Intel Xeon).", "Together these used 50 vCPU-minutes."]}}